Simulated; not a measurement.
{"formula": "AgHg2GaS4", "space_group": "I-42m", "property": "point defect", "of": {"defect": "S vacancy"}, "method": {"name": "DD-RSH-CAM supercell at one k-point, with the atoms held where r²SCAN left them after a search in PBEsol, and corrected for its size", "program": "VASP 6.6.1, with our DFT code for the band gap and the permittivities, and pydefect 0.10.1 for the correction", "known_error": "Seven anion vacancies' levels were 0.2 eV from measured ones on average."}, "notes": ["Those differ slightly, which adds to the error of any difference between the runs, and can by itself fail a check.", "The remaining notes are on the crystal's structure and ground state.", "r²SCAN puts Cu's and Ag's filled d levels too high, so such a compound's gap is typically 0.6 to 1.1 eV too narrow, and can close."], "caution": "Some of these results are doubtful; see the notes after them.", "structure": {"cell": {"a": 5.841, "c": 11.124}, "sites": [["Ag", "2a", 0, 0, 0], ["Hg", "4d", 0, 0.5, 0.25], ["Ga", "2b", 0, 0, 0.5], ["S", "8i", 0.2304, 0.2304, 0.3856]], "relaxed_in": "r²SCAN", "starting_structure": "a calculated one, made by putting other elements into a structure from the Materials Project or the Crystallography Open Database and relaxing it with the learned potential PET-OMat"}, "values": {"host_band_gap_eV": 1.52, "stable_charges": [2, 0], "further_charges_may_be_stable": true, "transition_levels": [{"charges": "+2/0", "above_valence_band_eV": 1.13, "below_conduction_band_eV": 0.39}]}, "ground_state": {"method": "r²SCAN", "program": "our DFT code", "energy_above_hull_meV_per_atom": 18, "magnetic_order": "none"}, "notes_on_the_results": {"notes": ["Charges from +2 to 0 were calculated, in a supercell of 48 atoms whose images lie 10.8 Å apart. There, at one mean-value k-point, away from Γ, VASP relaxed seven defect structures with PBEsol, and then, with r²SCAN, the best at each charge that the defect held. A relaxation stops, often at its first step in the second functional, once it is predicted to gain under 4 meV more in the first or 8 meV in the second, and that gain is counted. One that runs out of steps may have up to 50 meV left. The size correction (after Kumagai and Oba) uses a static permittivity of 13.5 to 19.1 by axis, from our DFT code's perturbation theory with r²SCAN. That functional gives this crystal a direct gap of only 0.53 eV, so the permittivity is a rough one, from a coarse k-mesh that avoids the points of high symmetry.", "VASP then ran DD-RSH-CAM on two of the defect's structures and on the perfect cell, with the atoms held. Those are the states that were stable in r²SCAN or might become so, and the hybrid hasn't tested any other charge. The valence-band top is the perfect cell's highest level, moved by r²SCAN's step from its k-point to the true top, and the gap of 1.5 eV is DD-RSH-CAM's by our DFT code. These values leave out spin–orbit coupling, which hardly changes the ground state's gap. DD-RSH-CAM's share of exact exchange falls from 100% at short range to 12% at long range, which is the inverse of the crystal's electronic permittivity, and is half way between at 0.4 Å.", "As the Fermi level rises through the gap, the defect's charge goes from +2 to 0. (+2/0) lies 1.13 eV above the valence-band top and 0.39 eV below the conduction-band bottom. It takes more than one electron at once (negative U), and there the charge +1 lies 0.37 eV higher by a hydrogen-like estimate. No negative state was found to be stable in the gap.", "Counting from the valence-band top, the study from r²SCAN's energies, in HSE06's gap of 1.2 eV, has (+2/0) at 0.69 eV. That puts (+2/0) 0.49 eV below HSE06's conduction-band bottom.", "At a charge of +2, its nearest Ga (at first 2.29 Å away) moves about 0.65 Å outwards, its nearest Ag (at first 2.56 Å away) moves about 0.6 Å outwards, and its 2 nearest Hg (at first 2.56 Å away) move about 0.65 Å outwards. At a charge of 0, its nearest Ga (at first 2.29 Å away) moves about 0.6 Å outwards, its nearest Ag (at first 2.56 Å away) moves about 0.3 Å inwards, and its 2 nearest Hg (at first 2.56 Å away) move about 0.8 Å inwards.", "No run was made at a negative charge, since the search stops where PBEsol shows no level of the defect's own for more electrons, so such a state isn't ruled out."]}, "run_times": {"this_property": ["Our DFT code, r²SCAN DFPT permittivity and Born charges with their ground state (8 atoms, 200 k-points, further k-points of its own for the field's response): 34 s on 16 vCPUs (AMD EPYC).", "Our DFT code, RPA@r²SCAN dielectric matrix at one q-point with its ground state (8 atoms, 4 k-points, 792 empty bands, 150 eV screening cutoff): 16 s on 16 vCPUs (AMD EPYC).", "Our DFT code, DD-RSH-CAM single point (8 atoms, 75 k-points): 45 s on 16 vCPUs (AMD EPYC).", "Our DFT code, DD-RSH-CAM's screened stand-in single point with band energies (8 atoms, 75 k-points, bands at 1 k-point): 68 s on 16 vCPUs (AMD EPYC).", "Our DFT code, HSE06 single point with band energies (8 atoms, 75 k-points, bands at 1 k-point): 32 s on 16 vCPUs (AMD EPYC).", "Our DFT code, r²SCAN single point with band energies (8 atoms, 5×5×5 k-mesh, bands at 4 k-points): 8 s on 4 vCPUs (AMD EPYC).", "Our DFT code, r²SCAN DFPT permittivity and Born charges with their ground state (8 atoms, 75 k-points): 8.0 min on 4 vCPUs (AMD EPYC).", "Our DFT code, r²SCAN DFPT Γ-point phonons with their ground state (8 atoms, 75 k-points): 7.8 min on 16 vCPUs (AMD EPYC).", "pydefect, finite-size charge corrections, 6 runs: 2 to 4 s each on 4 vCPUs, summing to 16 s.", "Its runs, timed or not, include those on the perfect crystal, and the semilocal search for the defect's structures."]}}